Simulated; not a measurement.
{"formula": "Ag2MgTiS4", "space_group": "I-4", "property": "piezoelectric response", "method": {"name": "r²SCAN, from the Berry phases and stresses of strained cells, the Born charges and the vibrations at Γ, at 0 K", "program": "dft", "known_error": "In our tests of r²SCAN on three crystals like wurtzite, d₃₃ was 2 to 20% from the measured one, and a soft crystal's coefficients, or those whose electrons' and atoms' parts largely cancel, can be much further off."}, "notes": ["The coefficients are the independent ones of one domain, in Voigt's notation, with x along a and y in the plane of a and b. e is for a held strain, and d for a free crystal. Both change sign in the inverted crystal.", "The remaining notes are on the crystal's structure and ground state.", "r²SCAN puts Cu's and Ag's filled d levels too high, so such a compound's gap is typically 0.6 to 1.1 eV too narrow, and can close."], "caution": "Some of these results are doubtful; see the notes after them.", "values": {"largest_longitudinal_e_C_per_m2": 0.3, "largest_longitudinal_d_pC_per_N": 9.6, "largest_shear_d_pC_per_N": 18.7, "size_of_hydrostatic_d_pC_per_N": 0.0, "largest_longitudinal_g_mV_m_per_N": 107, "largest_thickness_coupling_k2_percent": 1.3, "largest_shear_thickness_coupling_k2_percent": 5.7, "largest_clamped_film_e31f_C_per_m2": 0.36, "largest_harvesting_figure_GPa": 1.5, "e_C_per_m2": {"e14": 0.28, "e15": -0.05, "e31": -0.03, "e36": 0.2}, "d_pC_per_N": {"d14": 18.4, "d15": -3.6, "d31": -2.0, "d36": 12.1}, "elastic_constants_GPa": {"C11": 73.9, "C12": 54.0, "C13": 54.3, "C33": 69.9, "C44": 15.2, "C66": 16.9, "C16": 0.5}}, "structure": {"cell": {"a": 5.747, "c": 10.998}, "sites": [["Ag", "2a", 0, 0, 0], ["Ag", "2c", 0, 0.5, 0.25], ["Mg", "2b", 0, 0, 0.5], ["Ti", "2d", 0, 0.5, 0.75], ["S", "8g", 0.2212, 0.2632, 0.6307]], "relaxed_in": "r²SCAN", "starting_structure": "a calculated one from the Alexandria database"}, "ground_state": {"method": "r²SCAN", "program": "dft", "energy_above_hull_meV_per_atom": 27, "magnetic_order": "none"}, "notes_on_the_results": {"notes": ["The longitudinal e is largest in size along (x, y, z) = (0.52, 0.63, 0.58), at +0.30 C/m². Of that, −0.76 comes from the electrons with the atoms held, and +1.06 from the atoms' shifts.", "A plate's most nearly longitudinal thickness vibration has a coupling k² of up to 1.3%, with the plate's normal along (x, y, z) = (0.51, 0.63, 0.59). Along it, the static permittivity with the cell held is 9.7, and the stiffness against stretching is 81 GPa. A shear thickness vibration's k² is up to 5.7%, with the normal along (x, y, z) = (0.64, 0.77, 0.00). Its motion is along (x, y, z) = (0.00, 0.00, 1.00), with an e of 0.28 C/m² in size and a stiffness at zero field of 15.2 GPa. The static permittivity along that normal is 9.9.", "In a film that its substrate holds in the plane, the transverse coefficient e₃₁,f, which is the charge on its faces for a stretch in the plane, is up to 0.36 C/m² in size, with the film's normal along (x, y, z) = (0.54, 0.61, 0.58). With that normal, e₃₁,f is −0.36 C/m² for a stretch along (x, y, z) = (−0.27, −0.52, 0.81), against −0.31 for one across that. Of the −0.36, +0.86 comes from the electrons with the atoms held, and −1.22 from the atoms' shifts. The harvesting figure e₃₁,f²/ε is up to 1.5 GPa, with the normal along (x, y, z) = (0.53, 0.61, 0.58), where the film's relative permittivity is 9.8.", "In size, the largest longitudinal d is 9.6 pC/N, along (x, y, z) = (0.51, 0.64, 0.58). The largest voltage coefficient g of a plate with electrodes on its faces, which is d over the free crystal's permittivity, both along its normal, is 107 mV m/N, along (x, y, z) = (0.50, 0.63, 0.59). The largest shear coefficient of any cut is 18.7 pC/N in size, with the field along (x, y, z) = (0.64, 0.77, 0.00), and the shear in a plane that contains the field. The crystal isn't polar, so an equal pressure on all sides gives no polarisation.", "The electrons' and the atoms' parts largely cancel, so e and the figures that follow from it are rough."]}, "run_times": {"this_property": ["r²SCAN DFPT Γ-point phonons, permittivity and Born charges with their ground state (8 atoms, 75 k-points, further k-points of its own for the field's response): 39 s on 16 vCPUs (Intel Xeon).", "r²SCAN single point with Berry-phase polarisation, 5 runs (8 atoms, 6×6×6 k-mesh): 23 to 77 s each on 4 vCPUs (Intel Xeon), summing to 4.7 min.", "Together these used 29 vCPU-minutes."]}}